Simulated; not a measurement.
{"formula": "Ca5Zn4", "space_group": "C2/m", "property": "plasma frequency and Fermi velocity", "method": {"name": "r²SCAN", "program": "The DFT code and BoltzTraP2 26.3.1", "known_error": "In our tests on 28 metals, its plasma frequencies missed the measured ones by 13% in the median and were mostly too high, most of all in the magnets Fe and FeSn, at 1.7 and 2.6 times the measured."}, "notes": ["BoltzTraP2 interpolated the bands from 1713 irreducible k-points. The sums over the Fermi surface are at 300 K, without spin–orbit coupling. The plasma frequency is Drude's, unscreened. All electrons are taken to have one mean free path λ, which isn't calculated. Correlations that make electrons heavier are left out."], "values": {"plasma_frequency_eV": 3.85, "rms_fermi_velocity_1e5_m_per_s": 4.53, "resistivity_times_mean_free_path_1e-16_ohm_m2": 16.3, "lowest_plasma_frequency_eV": 2.36, "highest_plasma_frequency_eV": 4.51, "resistivity_times_mean_free_path_along_best_axis_1e-16_ohm_m2": 12.4, "resistivity_times_mean_free_path_along_worst_axis_1e-16_ohm_m2": 37.2}, "structure": {"cell": {"a": 11.011, "b": 4.602, "c": 10.509, "beta": 110.42}, "sites": [["Ca", "2a", 0, 0, 0], ["Ca", "4i", 0.1086, 0, 0.3953], ["Ca", "4i", 0.2449, 0, 0.8222], ["Zn", "4i", 0.4019, 0, 0.39], ["Zn", "4i", 0.4488, 0, 0.1706]], "relaxed_in": "r²SCAN", "starting_structure": "a calculated one from the Alexandria database"}, "ground_state": {"method": "r²SCAN", "program": "dft", "energy_above_hull_meV_per_atom": 23, "magnetic_order": "none"}, "notes_on_the_results": {"notes": ["The plasma frequency is 4.51 eV along b, 4.32 at 3° from c and 2.36 at 3° from the normal to the bc plane, with a root mean square of 3.85. On their own k-mesh, these sums have 0.77 states per eV and atom at the Fermi level.", "The resistivity times λ is 12.4 × 10⁻¹⁶ Ω m² along b, 13.0 at 4° from c and 37.2 at 4° from the normal to the bc plane, with a harmonic mean of 16.3."]}, "run_times": {"this_property": ["r²SCAN single point with band energies, 7 runs (9 atoms, 200 k-points): from 11 s (bands at 86 k-points) to 78 s (bands at 1,713 k-points) on 16 vCPUs, summing to 3.3 min.", "BoltzTraP2, band interpolation and Boltzmann transport, 4 runs (9 atoms): from 3 s (7 bands, 86 irreducible k-points) to 14 s (8 bands, 1,713 irreducible k-points) on 4 vCPUs (Intel Xeon), summing to 28 s.", "Together these used 54 vCPU-minutes."]}}